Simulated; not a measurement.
{"material": "amorphous Si₇₆Ga₂₄ oxide", "nominal_atomic_percent": {"Ga": 8.33, "O": 65.28, "Si": 26.39}, "how_its_cells_were_made": "The learned potential PET-MAD-S 1.6 cooled 6 melts of about 98 atoms (starting temperature 4100 to 4500 K) at 90 to 98 K/ps, with its pressure corrected to DFT's, to 45% of their starting temperature, and then to 300 K in a few ps. VASP, in r²SCAN+rVV10 without spin, then relaxed each glass's atoms and volume at 0 K. Springs kept the hot anions from pairing. So fast a quench leaves more disorder than a real glass has, and the composition may really crystallise or unmix.", "cell": "Number 2 of 6. One cell's values scatter about the glass's.", "atoms_in_the_cell": {"Ga": 8, "O": 64, "Si": 26}, "structure": {"method": "A learned potential's quench, last relaxed in r²SCAN+rVV10 by our DFT code.", "cubic_cell_side_angstrom": 10.942, "positions_angstrom": {"Ga": [[6.69, 8.72, 3.07], [0.02, 9.06, 9.15], [3.07, 3.45, 3.38], [7.05, 5.92, 7.18], [5.89, 1.81, 3.48], [8.93, 4.25, 8.56], [8.8, 7.19, 9.32], [4.38, 6.24, 2.36]], "O": [[4.92, 4.23, 6.07], [9.81, 4.32, 10.12], [7.06, 3.28, 4.18], [9.13, 10.57, 1.3], [2.59, 4.45, 10.38], [9.92, 2.15, 0.79], [2.23, 2.03, 2.75], [5.39, 5.72, 3.75], [7.65, 6.57, 10.48], [2.14, 0.85, 0.38], [6.18, 0.7, 4.85], [9.23, 4.32, 3.11], [6.32, 8.8, 10.76], [5.33, 6.49, 0.83], [2.85, 10.39, 2.56], [1.18, 8.48, 7.62], [3.07, 4.84, 2.04], [1.57, 6.38, 6.08], [8.84, 6.04, 7.91], [3.67, 7.78, 6.82], [10.45, 10.31, 6.97], [2.4, 4.15, 4.9], [10.54, 7.52, 10.15], [2.83, 4.01, 7.72], [2.39, 6.41, 8.67], [5.44, 1.5, 1.78], [9.12, 8.94, 8.6], [5.28, 9.76, 6.5], [5.24, 0.27, 10.37], [4.8, 3.25, 3.83], [0.43, 0.2, 2.42], [5.73, 2.96, 10.53], [7.08, 9.11, 4.72], [0.62, 2.36, 9.81], [3.46, 7.77, 2.69], [0.7, 4.0, 1.05], [0.48, 8.66, 5.06], [7.06, 4.35, 8.5], [7.54, 1.27, 0.18], [0.71, 1.9, 6.52], [9.4, 2.89, 7.52], [4.74, 5.07, 9.13], [1.55, 6.53, 0.69], [3.76, 9.21, 0.42], [7.75, 10.54, 6.77], [7.1, 5.28, 5.55], [7.48, 7.67, 1.91], [0.37, 10.6, 9.88], [9.09, 8.34, 6.07], [4.51, 9.12, 8.89], [9.58, 9.41, 3.52], [6.24, 7.49, 7.63], [5.03, 2.66, 8.08], [2.0, 10.61, 6.18], [0.16, 8.71, 1.45], [9.56, 2.39, 4.93], [8.31, 1.75, 2.72], [2.25, 0.89, 8.51], [9.46, 6.85, 4.08], [10.91, 4.38, 5.97], [10.06, 6.28, 1.59], [5.32, 9.67, 2.49], [0.62, 5.53, 3.68], [3.35, 1.89, 6.27]], "Si": [[4.97, 9.61, 10.36], [8.61, 2.98, 3.78], [4.99, 8.5, 7.47], [4.03, 3.21, 6.92], [2.07, 1.14, 6.91], [1.17, 5.1, 5.16], [10.05, 5.7, 3.11], [10.34, 9.95, 2.18], [5.93, 1.48, 0.26], [1.38, 0.93, 9.89], [6.65, 7.35, 0.53], [5.68, 3.72, 9.12], [10.38, 2.87, 6.26], [3.83, 9.21, 2.06], [10.72, 3.24, 10.88], [5.87, 4.5, 4.71], [1.96, 0.66, 2.0], [8.73, 1.2, 1.24], [1.98, 4.96, 0.83], [3.14, 4.99, 8.98], [2.26, 7.18, 7.27], [0.82, 9.57, 6.34], [6.53, 10.31, 5.64], [8.97, 9.58, 7.08], [0.11, 7.24, 0.78], [9.86, 8.28, 4.65]]}}, "density": {"method": "The volume that VASP's r²SCAN+rVV10 gave after the learned potential's quench.", "known_error": "It was 4% from the measured density (root mean square) in 45 oxide glasses and dense films.", "g_per_cm3": 2.93}, "thermal_conductivity": {"method": "Calculated by the harmonic theory of Allen and Feldman, in r²SCAN+rVV10 without spin, by our plane-wave PAW DFT code. That relaxed the cell's atoms again at its volume, to 0.003 eV/Å, and found its force constants by perturbation theory, at 500 eV and Γ. They were interpolated to 4×4×4 wavevectors, with the long-ranged forces of the Born charges. A mode's diffusivity sums its couplings to the others by the heat flux, and we gave that sum's delta function a Gaussian's standard deviation of 1.5 meV, which is four spacings of the lower half of the modes. The modes have Bose–Einstein statistics, and the structure is frozen at every temperature. Anharmonicity, the long free paths of sound waves, any electrons' heat and a film's interfaces are left out.", "known_error": "It usually reads low, and it failed its check on films. For about 55 bulk oxide glasses at room temperature, it gave a median 0.8 of the measured value, and 0.65 to 1.1 for eight in ten. About a quarter of those were measured as diffusivities, which we multiplied by our own heat capacities. For 19 oxide and nitride films the median was 0.8 too, but that range was 0.5 to 1.6, and it predicted the changes between one laboratory's films no better than assuming none. In–Zn and In–Ga–Zn oxides read 0.45 to 0.75, and no oxide of Hf or Zr could be checked. Other temperatures are nearly unchecked, and the cold values can be much lower still, as Si₃N₄'s was at 100 K.", "at_300_k_w_per_m_k": 0.795, "along_x_y_and_z_at_300_k_w_per_m_k": [0.694, 0.858, 0.832], "by_temperature_w_per_m_k": {"100 K": 0.421, "150 K": 0.567, "200 K": 0.667, "250 K": 0.739, "300 K": 0.795, "400 K": 0.872, "500 K": 0.922, "600 K": 0.954}}, "dielectric_response": {"method": "Perturbation theory in r²SCAN+rVV10 by our DFT code, on a shifted 2×2×2 mesh, with the ions' part from the harmonic modes at Γ. One soft mode can dominate that part in a cell.", "known_error": "These weren't themselves checked against measurements. In 356 oxide cells both constants were a median 2% above those of a method in VASP, whose static constant erred by about 25% against measured oxides. That one was 1.6 to 1.8 times too high for five of nine films with much La or Zr, and only 0.4 to 0.6 of the four highest measured constants, those of Nb₂O₅, SrTa₂O₆, LaLuO₃ and a bismuth borate.", "electronic_dielectric_constant": 2.47, "static_dielectric_constant": 5.34, "mean_born_charges_e": {"Ga": 2.71, "O": -1.68, "Si": 3.29}}, "run_times": ["r²SCAN+rVV10 relaxation, perturbation theory with a field and Allen–Feldman sums in our DFT code (98 atoms): 391 s on 16 vCPUs (AMD EPYC)."]}